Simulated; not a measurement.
{"formula": "SrHfPt", "space_group": "P4/nmm", "property": "Bader charges", "method": {"name": "r²SCAN, with Bader's analysis of the density", "program": "our DFT code", "known_error": "In our tests on over 100 crystals, our DFT code's and VASP's mean charges of an element differed by 0.01 e in the median, and by about 0.3 e at most, in perchlorates, where our DFT code's match a calculation with all the electrons."}, "notes": ["A Bader charge is not an oxidation state: in a salt it's usually smaller, and in an alloy it also counts how the atoms share the space.", "Our own script averages the atoms' charges, and gives any maximum of the density on a bond between two like atoms of a non-metal or metalloid to those atoms.", "Electrons between the atoms, as in an electride, count as an atom's unless the density has a maximum there.", "The values leave out spin–orbit coupling."], "values": {"mean_charges_e": {"Sr": 1.29, "Hf": 1.44, "Pt": -2.72}, "mean_basin_volumes_Å3": {"Sr": 22.8, "Hf": 16.9, "Pt": 41.8}}, "structure": {"origin_choice": 2, "cell": {"a": 4.691, "c": 7.403}, "sites": [["Sr", "2c", 0.25, 0.25, 0.365], ["Hf", "2a", 0.75, 0.25, 0], ["Pt", "2c", 0.25, 0.25, 0.825]], "relaxed_in": "r²SCAN", "starting_structure": "a calculated one from the Alexandria database"}, "ground_state": {"method": "r²SCAN", "program": "our DFT code", "energy_above_hull_meV_per_atom": 24, "magnetic_order": "none"}, "run_times": {"this_property": ["Our DFT code, r²SCAN single point with Bader charges (6 atoms, 576 k-points): 19 s on 4 vCPUs (AMD EPYC)."]}}